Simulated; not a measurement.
{"material": "amorphous Mg₁O₀.₈₆N₀.₁ on 4H-SiC", "family": "amorphous insulators on GaN and silicon carbide", "design": {"channel": "4H-SiC", "host": "Mg", "guest": "Mg", "share": 0.3, "nitrogen": 0.1}, "what": "one cell of amorphous Mg₁O₀.₈₆N₀.₁", "formula": "Mg68N6O59", "method": "Quenched from the melt with the learned potential PET-MAD, which also gave the vibrations, and relaxed with its cell in r²SCAN (our DFT code). The gap with vibrations is from one snapshot, so its difference from the gap at rest is noisy. A gap is at Γ. It passes over one filled level for every 20 anions, and up to as many empty ones that are spread over fewer than ten atoms. The optical permittivity is from r²SCAN in VASP.", "check_against_measurements": {"summary": "Barriers for holes were compared with 18 photoemission values from three groups, mostly of simple oxides on GaN. A change of insulator within one group's values was 0.63 eV off, against 1.03 eV for predicting no change, but among the metal oxides alone it was hardly better than predicting no change. Barriers for electrons failed the same check (1.6 eV off, no better than no change), and oxynitrides, the interface's own dipole and the other properties are unchecked.", "properties": {"barrier for holes": {"bar": "missed, with an error in a change of 0.63 eV, where 0.5 was allowed and predicting no change gives 1.03", "least_change_taken_as_resolved": "0.65 eV"}}, "failed": {"barrier for electrons": "an error in a change of 1.63 eV, against a bar of 0.50 and 1.60 for predicting no change"}}, "known_limit": "Against 12 measured cases on GaN and SiC, ten of this method's conduction edges were within about 0.8 eV, as often high as low. MgO's was about 3 eV too low, and that of an oxide of Al and Ti 1.5 eV too high. So a change in the barrier for electrons between insulators was no better than predicting none.", "caveats": ["By our own rule, a cell is partly crystallised if its cations' strongest Bragg peak is over half a perfect crystal's. Glassy ones have 0.15 to 0.4 of it, and some lie between.", "The hybrid's gaps of these glasses can miss those of real films by about 2 eV either way. Silica's is 9.9 eV against a measured 8.9 (Afanas'ev and Stesmans, 2000), and MgO's barriers on GaN are 2.3 eV for holes and 0.1 for electrons, against a measured 1.2 and 2.8 (Supardan and colleagues, 2019)."], "quench_ps": 14.4, "partly_crystallised": true, "density_g_cm3": 3.347, "optical_permittivity_zz": 3.262, "gap_ev": {"r2scan": 1.889, "hse06": 2.668, "dielectric_dependent_pbe0": 3.836, "dielectric_dependent_pbe0_with_vibrations": 3.54}, "cations": {"Mg": {"anions_around": 5.559, "median_bond_angstrom": 2.109}}, "largest_force_left_ev_angstrom": 2.847, "structure_from_learned_potential": {"lattice_angstrom": [[11.335, 0.0, 0.0], [0.0, 11.335, 0.0], [0.0, 0.0, 11.335]], "sites_fractional": [["Mg", 0.2616, 0.3368, 0.9274], ["O", 0.1942, 0.7963, 0.8086], ["O", 0.4882, 0.3459, 0.1593], ["Mg", 0.1081, 0.3284, 0.4812], ["Mg", 0.6627, 0.6072, 0.4575], ["Mg", 0.5751, 0.3141, 0.3083], ["O", 0.2461, 0.045, 0.7627], ["O", 0.612, 0.0925, 0.0729], ["Mg", 0.4578, 0.0857, 0.3883], ["O", 0.3567, 0.1926, 0.9634], ["Mg", 0.5801, 0.3936, 0.5201], ["Mg", 0.5082, 0.9649, 0.0105], ["O", 0.803, 0.0361, 0.8603], ["Mg", 0.3106, 0.9378, 0.2113], ["Mg", 0.8524, 0.0021, 0.6939], ["O", 0.4893, 0.5845, 0.4762], ["Mg", 0.7682, 0.1534, 0.4425], ["Mg", 0.824, 0.3947, 0.0513], ["Mg", 0.325, 0.9087, 0.8473], ["Mg", 0.7516, 0.8205, 0.1158], ["Mg", 0.1572, 0.4474, 0.2488], ["Mg", 0.8977, 0.9687, 0.325], ["O", 0.8402, 0.1276, 0.2813], ["Mg", 0.9229, 0.5471, 0.6068], ["O", 0.0867, 0.1607, 0.1223], ["O", 0.8486, 0.0031, 0.5158], ["Mg", 0.7058, 0.8939, 0.4911], ["O", 0.6757, 0.4467, 0.3633], ["O", 0.571, 0.4323, 0.6965], ["O", 0.9152, 0.5346, 0.4308], ["O", 0.097, 0.2748, 0.8831], ["O", 0.6141, 0.1508, 0.3485], ["O", 0.6615, 0.9187, 0.669], ["O", 0.8573, 0.5889, 0.7633], ["O", 0.9548, 0.2513, 0.4591], ["Mg", 0.8118, 0.7358, 0.3426], ["O", 0.0586, 0.665, 0.6146], ["Mg", 0.0395, 0.3147, 0.0551], ["Mg", 0.7719, 0.7478, 0.7283], ["Mg", 0.3391, 0.5133, 0.0957], ["Mg", 0.3756, 0.8249, 0.437], ["O", 0.7548, 0.7717, 0.9308], ["Mg", 0.9269, 0.5345, 0.2509], ["Mg", 0.3454, 0.3033, 0.273], ["N", 0.1459, 0.8637, 0.1886], ["O", 0.4264, 0.102, 0.5988], ["O", 0.8926, 0.9134, 0.1193], ["N", 0.4331, 0.3277, 0.4334], ["O", 0.3964, 0.7831, 0.2598], ["Mg", 0.6504, 0.2826, 0.7101], ["O", 0.0829, 0.6033, 0.2463], ["Mg", 0.8553, 0.6253, 0.9838], ["Mg", 0.4132, 0.4362, 0.7617], ["N", 0.833, 0.6621, 0.1737], ["Mg", 0.537, 0.4423, 0.0206], ["Mg", 0.6424, 0.0287, 0.798], ["Mg", 0.7248, 0.1604, 0.9601], ["O", 0.7337, 0.9003, 0.3013], ["Mg", 0.5695, 0.8403, 0.2784], ["O", 0.1359, 0.549, 0.8373], ["O", 0.1794, 0.4821, 0.4918], ["Mg", 0.6971, 0.0666, 0.223], ["O", 0.3288, 0.5742, 0.6937], ["O", 0.985, 0.1244, 0.704], ["Mg", 0.2088, 0.1221, 0.3362], ["O", 0.191, 0.416, 0.079], ["O", 0.3319, 0.9259, 0.0271], ["Mg", 0.0335, 0.696, 0.7981], ["Mg", 0.6914, 0.5267, 0.7942], ["Mg", 0.0369, 0.9996, 0.1199], ["O", 0.577, 0.8333, 0.0978], ["O", 0.6131, 0.6709, 0.7324], ["Mg", 0.3431, 0.4885, 0.4465], ["Mg", 0.2614, 0.0251, 0.5838], ["O", 0.1716, 0.2934, 0.3203], ["Mg", 0.0091, 0.4265, 0.836], ["O", 0.0549, 0.0476, 0.3535], ["Mg", 0.5039, 0.9562, 0.5997], ["O", 0.5983, 0.1887, 0.8343], ["Mg", 0.106, 0.5701, 0.0156], ["Mg", 0.4058, 0.1446, 0.7998], ["Mg", 0.9911, 0.7627, 0.1754], ["Mg", 0.0836, 0.6232, 0.4337], ["Mg", 0.216, 0.7633, 0.6201], ["N", 0.3542, 0.1185, 0.2211], ["O", 0.2931, 0.9794, 0.4122], ["O", 0.9611, 0.4776, 0.9938], ["O", 0.1835, 0.1827, 0.5511], ["Mg", 0.9079, 0.2711, 0.6274], ["O", 0.9294, 0.3691, 0.2116], ["O", 0.052, 0.9817, 0.9358], ["O", 0.3884, 0.4647, 0.9291], ["O", 0.3999, 0.8168, 0.628], ["Mg", 0.2291, 0.7013, 0.2449], ["Mg", 0.1298, 0.8874, 0.3802], ["O", 0.631, 0.6843, 0.3127], ["Mg", 0.4695, 0.6451, 0.6328], ["Mg", 0.9892, 0.2115, 0.2775], ["Mg", 0.2987, 0.6358, 0.863], ["O", 0.0104, 0.7254, 0.9779], ["Mg", 0.5315, 0.8125, 0.7746], ["Mg", 0.1579, 0.2029, 0.7331], ["O", 0.2229, 0.7366, 0.4347], ["Mg", 0.4109, 0.7539, 0.0743], ["O", 0.2567, 0.6651, 0.0485], ["O", 0.969, 0.8056, 0.3799], ["N", 0.6953, 0.5089, 0.9823], ["O", 0.9269, 0.8469, 0.7386], ["O", 0.5328, 0.9163, 0.4354], ["O", 0.1116, 0.921, 0.5814], ["O", 0.8663, 0.2489, 0.9782], ["O", 0.4876, 0.9713, 0.8335], ["O", 0.0162, 0.4011, 0.6626], ["Mg", 0.8335, 0.3811, 0.414], ["Mg", 0.8969, 0.8862, 0.9329], ["Mg", 0.9697, 0.1381, 0.8922], ["O", 0.3192, 0.525, 0.2728], ["Mg", 0.2449, 0.1109, 0.0624], ["Mg", 0.0949, 0.9469, 0.7647], ["O", 0.445, 0.7384, 0.901], ["Mg", 0.1662, 0.5124, 0.6639], ["Mg", 0.0237, 0.0844, 0.5221], ["Mg", 0.1622, 0.8233, 0.0067], ["N", 0.7414, 0.2944, 0.5638], ["O", 0.3153, 0.2982, 0.7358], ["O", 0.5034, 0.5954, 0.1161], ["Mg", 0.4696, 0.6169, 0.2924], ["Mg", 0.3491, 0.2509, 0.5678], ["O", 0.7759, 0.732, 0.5262], ["Mg", 0.6026, 0.683, 0.9695], ["Mg", 0.4681, 0.1885, 0.097], ["Mg", 0.9605, 0.8147, 0.5588], ["Mg", 0.676, 0.5767, 0.1827]]}, "structure_after_r2scan": {"lattice_angstrom": [[11.543, 1.162, -0.606], [1.162, 10.769, 0.206], [-0.606, 0.206, 10.855]], "sites_fractional": [["Mg", 0.2625, 0.341, 0.9046], ["O", 0.1945, 0.7822, 0.8071], ["O", 0.5139, 0.2847, 0.1849], ["Mg", 0.0486, 0.3654, 0.4586], ["Mg", 0.6412, 0.7012, 0.5156], ["Mg", 0.58, 0.2143, 0.5321], ["O", 0.236, 0.036, 0.7589], ["O", 0.6256, 0.0484, 0.058], ["Mg", 0.4343, 0.0375, 0.4138], ["O", 0.357, 0.1466, 0.9502], ["Mg", 0.5864, 0.4348, 0.5578], ["Mg", 0.4814, 0.9741, 0.0046], ["O", 0.8009, 0.101, 0.8717], ["Mg", 0.3018, 0.9337, 0.2085], ["Mg", 0.8197, 0.0641, 0.6696], ["O", 0.5001, 0.6087, 0.5013], ["Mg", 0.7717, 0.2079, 0.4281], ["Mg", 0.8383, 0.4037, 0.0104], ["Mg", 0.3469, 0.8598, 0.818], ["Mg", 0.7364, 0.8674, 0.1019], ["Mg", 0.1993, 0.432, 0.2722], ["Mg", 0.8735, 0.9805, 0.3027], ["O", 0.7678, 0.1738, 0.24], ["Mg", 0.9275, 0.5903, 0.5914], ["O", 0.9368, 0.2144, 0.0668], ["O", 0.8543, 0.0233, 0.4854], ["Mg", 0.6978, 0.9432, 0.476], ["O", 0.6457, 0.389, 0.386], ["O", 0.584, 0.4612, 0.7433], ["O", 0.9322, 0.5436, 0.4096], ["O", 0.1099, 0.2558, 0.8982], ["O", 0.5839, 0.0985, 0.4031], ["O", 0.6831, 0.9664, 0.6623], ["O", 0.8884, 0.6144, 0.7694], ["O", 0.9073, 0.2873, 0.4422], ["Mg", 0.8277, 0.727, 0.3415], ["O", 0.0682, 0.6654, 0.6052], ["Mg", 0.0917, 0.3082, 0.077], ["Mg", 0.7834, 0.7961, 0.7211], ["Mg", 0.3876, 0.4673, 0.1039], ["Mg", 0.3879, 0.7847, 0.4468], ["O", 0.7571, 0.8393, 0.9061], ["Mg", 0.951, 0.5221, 0.2079], ["Mg", 0.4283, 0.3076, 0.3318], ["N", 0.1506, 0.8622, 0.1828], ["O", 0.4048, 0.0772, 0.5909], ["O", 0.8855, 0.9541, 0.1121], ["N", 0.4376, 0.3469, 0.5182], ["O", 0.4168, 0.7559, 0.2588], ["Mg", 0.689, 0.2743, 0.7805], ["O", 0.1031, 0.5982, 0.2242], ["Mg", 0.864, 0.6594, 0.9745], ["Mg", 0.4374, 0.3752, 0.7415], ["N", 0.8436, 0.6931, 0.1591], ["Mg", 0.551, 0.512, 0.937], ["Mg", 0.6498, 0.0252, 0.8398], ["Mg", 0.7791, 0.1165, 0.0554], ["O", 0.717, 0.9067, 0.2914], ["Mg", 0.5771, 0.8127, 0.2759], ["O", 0.1486, 0.5218, 0.8461], ["O", 0.1852, 0.4519, 0.4661], ["Mg", 0.6227, 0.1011, 0.2336], ["O", 0.324, 0.5634, 0.6759], ["O", 0.9859, 0.1373, 0.6919], ["Mg", 0.1841, 0.1403, 0.3357], ["O", 0.2392, 0.3844, 0.0886], ["O", 0.328, 0.9043, 0.0116], ["Mg", 0.0439, 0.702, 0.7938], ["Mg", 0.7353, 0.5383, 0.7832], ["Mg", 0.0317, 0.023, 0.1249], ["O", 0.5768, 0.8023, 0.087], ["O", 0.6333, 0.7101, 0.7], ["Mg", 0.3379, 0.5248, 0.4832], ["Mg", 0.2628, 0.9969, 0.5798], ["O", 0.0742, 0.3269, 0.2637], ["Mg", 0.9996, 0.4413, 0.8339], ["O", 0.0252, 0.0732, 0.3133], ["Mg", 0.5231, 0.9113, 0.6471], ["O", 0.5475, 0.2029, 0.7972], ["Mg", 0.1289, 0.5638, 0.0325], ["Mg", 0.4053, 0.1247, 0.7769], ["Mg", 0.9958, 0.7731, 0.1675], ["Mg", 0.0847, 0.6326, 0.4145], ["Mg", 0.2179, 0.7433, 0.6185], ["N", 0.3384, 0.1346, 0.2511], ["O", 0.282, 0.957, 0.4003], ["O", 0.9839, 0.4761, 0.0221], ["O", 0.1588, 0.1864, 0.5157], ["Mg", 0.884, 0.3055, 0.6383], ["O", 0.8069, 0.421, 0.1971], ["O", 0.0632, 0.0019, 0.9367], ["O", 0.4059, 0.4324, 0.9214], ["O", 0.3712, 0.8191, 0.6351], ["Mg", 0.2545, 0.6826, 0.2373], ["Mg", 0.1314, 0.8855, 0.3698], ["O", 0.6745, 0.6399, 0.3427], ["Mg", 0.4738, 0.6442, 0.6913], ["Mg", 0.9245, 0.2481, 0.2512], ["Mg", 0.3003, 0.6041, 0.8627], ["O", 0.0186, 0.7378, 0.9742], ["Mg", 0.6104, 0.7544, 0.8936], ["Mg", 0.1346, 0.2175, 0.7085], ["O", 0.2391, 0.7038, 0.4317], ["Mg", 0.4306, 0.7235, 0.0698], ["O", 0.2807, 0.643, 0.0499], ["O", 0.9785, 0.8085, 0.3655], ["N", 0.7115, 0.5659, 0.9565], ["O", 0.9356, 0.879, 0.7342], ["O", 0.5405, 0.8643, 0.4565], ["O", 0.1093, 0.9228, 0.5617], ["O", 0.849, 0.3565, 0.8221], ["O", 0.5034, 0.9369, 0.8304], ["O", 0.0194, 0.4028, 0.6481], ["Mg", 0.7879, 0.4688, 0.3719], ["Mg", 0.9093, 0.9139, 0.9199], ["Mg", 0.9555, 0.1768, 0.8824], ["O", 0.3562, 0.4959, 0.2874], ["Mg", 0.218, 0.0712, 0.9348], ["Mg", 0.0851, 0.9587, 0.7483], ["O", 0.4515, 0.6858, 0.8784], ["Mg", 0.1762, 0.4845, 0.6621], ["Mg", 0.0118, 0.0996, 0.5036], ["Mg", 0.1723, 0.8218, 1.0], ["N", 0.7294, 0.2473, 0.6084], ["O", 0.2796, 0.303, 0.7234], ["O", 0.5417, 0.5354, 0.132], ["Mg", 0.5175, 0.565, 0.3169], ["Mg", 0.3094, 0.2578, 0.5526], ["O", 0.8047, 0.755, 0.5327], ["Mg", 0.6967, 0.6116, 0.1336], ["Mg", 0.3973, 0.2072, 0.1043], ["Mg", 0.9587, 0.846, 0.5481], ["Mg", 0.6525, 0.3584, 0.2072]]}, "run_times": ["r²SCAN and HSE06 on the channel's crystal in our DFT code (8 atoms): 8 s on 16 vCPUs (Intel Xeon).", "melt, quench and vibrations of the glass with PET-MAD, 6 runs (133 atoms): 2,557 to 3,021 s each on 4 vCPUs (AMD EPYC).", "r²SCAN relaxation of the glass in our DFT code, 6 runs (133 atoms): 213 to 528 s each on 16 vCPUs (AMD EPYC).", "levels of the glass in our DFT code, once with HSE06 and twice with dielectric-dependent PBE0, 6 runs (133 atoms): 305 to 602 s each on 16 vCPUs (AMD EPYC).", "melt and quench of the insulator on the channel with PET-MAD, 10 runs (306 atoms): 1,238 to 1,796 s each on 16 vCPUs (AMD EPYC).", "r²SCAN relaxation of the stack in our DFT code, 10 runs (402 atoms): 287 to 547 s each on 16 vCPUs (Intel Xeon)."]}